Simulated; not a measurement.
{"property": "formation energy and charge levels of a defect in a 2D semiconductor or insulator", "host": "monolayer GaSe (GaSe type)", "formula": "GaSe", "defect": "In on a site of Ga beside a vacancy on a site of Se", "symbol": "In_Ga–v_Se", "series": ["Atoms on a site of Ga, beside a vacancy on a site of Se, in monolayer GaSe, with what is put in changing", "Monolayers with In on the site of a cation beside a vacancy on the site of an anion, with the host changing"], "method": "Plane-wave PAW DFT in our DFT code, on a free-standing monolayer that repeats only in its plane, with no symmetry and no vibrations. r²SCAN+rVV10 made 68 rough relaxations in a cell of 48 sites at one k-point, from different sites, remade bonds, random moves and net spins, and from the lowest neutral shapes among 120 relaxations in a learned potential. The search had no starts from the learned potential PET-MAD. In 3,051 other cases its starts gave a neutral form over 0.1 eV (4% of a typical gap) below the other first starts' in 1.0%, and such a form of another defect in 2.4%. That test covered only neutral states. r²SCAN+rVV10 relaxed the lowest few at each charge in the main cell of 144 sites at Γ, and HSE06, which has no dispersion here, relaxed the lowest few of those, and each charge's shape at the next. r²SCAN+rVV10 also tried HSE06's lowest. rev-vdW-DF2 relaxed only r²SCAN+rVV10's lowest, or failing that HSE06's. Each of these three functionals has its own lattice, which is held. Forces were brought under 0.025 eV/Å. The charges from −2 to +2 were tried. The screened hybrid is a single point on HSE06's structure. It is r²SCAN with a share of exact exchange that follows the sheet's calculated screening, from 13% at short range to 100% at long range. Spin–orbit coupling is only in the values that name it, which are single points with any moment along the normal. Each listed charge's lowest state in the main cell was tested by our DFT code's search for lower electronic states. A charged cell is corrected to a lone defect by our own form of the dielectric-slab correction (after Komsa and others, Phys. Rev. X 4, 031044), with r²SCAN+rVV10's static polarisabilities and the far atoms' potentials.", "lab_check_and_known_error": "This kind missed its lab check for levels, sites and ionisation energies, and passed it for the type of doping. The levels were measured by tunnelling in Mo and W dichalcogenides on substrates, while these sheets are free, and are themselves uncertain by 0.1 to 0.35 eV. With spin–orbit shifts added, HSE06's one-electron levels missed 21 measured depths by 0.30 eV on average (14% of the gap, against a mark of 10%), mostly by being shallower, and ordered 87% of clearly different pairs rightly. Its charge transition levels missed 12 by 0.29 eV (15%), the screened hybrid's by 0.27 (14%), and both ordered only 55% rightly. HSE06 had the measured type of doping in 24 of 26 cases, and the site, shape or spin in 10 of 14, some of them measured on thicker crystals, and two hosts' ionisation energies missed by 3% on average. Before doubtful measurements were set aside those were 25 of 29, 10 of 15 and, for three hosts, 6%. No formation energy was checked against a measurement. In r²SCAN+rVV10, and mostly in Mo and W dichalcogenides, a cell about twice as large moved formation energies and levels by 0.02 eV on average (under 1% of the mean energy or gap), though a shallow carrier's can move by 0.2. In that functional VASP repeated 49 formation energies to 0.02 eV on average (0.7% of their mean size), and 99 levels to under 0.01 eV (0.3% of the gap). In 59 cases from across this kind, a search with three times the starts found an HSE06 state that was over 0.1 eV lower (4% of a typical gap) at 10 of 195 charges, by up to 0.85 eV, though at none in a Mo or W dichalcogenide.", "definitions": "A defect counts as named while its guests stay near their sites and no other atom leaves its own by most of a bond. Other defects of the same atoms, such as swaps, weren't searched in full. Charge transition levels are thermodynamic, between the lowest shapes and spins found at each charge, and include the weakly screened energy of charging a sheet in vacuum. Of the band gaps, only the screened hybrid's and G₀W₀'s have that energy too, so a level just beyond another method's edge (a negative depth) can be inside a free sheet's gap. The screened hybrid's depths can be a few tenths of an eV too large, as its gap is mostly wider than G₀W₀'s and lacks spin–orbit coupling. A substrate or a dielectric would narrow the gap, and make donors and acceptors shallower. A carrier spreads over the cell if its mean weight on the outer half of the atoms is over 60% of that on all. A charge that is only such a carrier isn't counted, and a method that doesn't hold a charge has no value for its levels. A defect that is positive at mid-gap acts as a donor, and one that is negative as an acceptor, while a neutral one may still be a deep trap. There two charges are given where a level lies within 0.1 eV, and a neutral defect's spread carrier counts as given up. The screening length is 2π times the in-plane polarisability. One-electron levels are Kohn–Sham eigenvalues above that method's valence band, aligned by the far atoms with no charge correction. They're among the ten bands on either side of the last filled one, less those that spread over the cell. Without spin or spin–orbit coupling each holds two electrons. HSE06's solid reservoirs have r²SCAN+rVV10's cells, which are scaled to its own minimum unless they hold layers, chains or molecules. In a limit that is rich in one of the host's elements, the monolayer sets the other's, and no further compound is considered. A method in which the monolayer is unstable against its elements has no such limits. Heights count from the bent sheet, and nearest atoms are in Å from the defect's middle, with z along the normal. Moments are Hirshfeld's. A small v is a vacancy.", "notes": ["In the screened hybrid the charge +2 isn't listed as stable, since it's the lowest only at Fermi levels where the perfect sheet itself traps carriers, or within 0.05 eV of those."], "host_values": {"lattice_constants_Å": {"HSE06": [3.776], "r²SCAN+rVV10": [3.751], "rev-vdW-DF2": [3.793]}, "bonds_in_HSE06_Å": {"Ga–Ga": [2.46], "Ga–Se": [2.47]}, "band_gap_eV": {"HSE06": 2.85, "screened hybrid": 3.74, "r²SCAN+rVV10": 2.59, "rev-vdW-DF2": 1.86, "r²SCAN+rVV10 with spin–orbit coupling": 2.57, "G₀W₀ from r²SCAN, on HSE06's structure": 3.68}, "valence_band_from_the_vacuum_eV": {"HSE06": -6.31, "screened hybrid": -6.79, "r²SCAN+rVV10": -6.08, "rev-vdW-DF2": -6.02, "r²SCAN+rVV10 with spin–orbit coupling": -6.06}, "static_screening_length_in_r²SCAN+rVV10_Å": 37.5, "carriers_trapped_by_the_perfect_sheet": {"about": "In the same cells and methods, the sheet with no defect was searched for a pair of holes or of electrons that traps itself, from joined atoms and broken bonds, and in HSE06 for a single carrier, from a few distortions. A positive depth means that they are lower trapped than in the band, and a negative one that the state is metastable. No barrier to trapping was calculated, and none of this was checked against a measurement.", "states": [{"carriers": "two electrons", "structure_in_HSE06": "One Ga lies 0.44 Å inwards and 0.91 Å sideways from a site of Ga, with 2 Ga at 2.42 and 2.65 Å and 2 Se at 2.49 Å. From it, that site's other neighbours are 1 Se at 3.48 Å. One Ga lies 0.45 Å inwards and 0.92 Å sideways from a site of Ga, with 2 Ga at 2.42 and 2.65 Å and 2 Se at 2.48 and 2.50 Å. From it, that site's other neighbours are 1 Se at 3.50 Å. Those two sites are 4.51 Å apart.", "transition": "(0/-2)", "below_the_conduction_band_eV": {"HSE06": -0.55, "screened hybrid": -0.11, "r²SCAN+rVV10": -0.57}}, {"carriers": "a hole", "structure_in_HSE06": "No bond is made or broken. The largest moment is 0.08 μB, on Se.", "transition": "(+1/0)", "above_the_valence_band_eV": {"HSE06": -0.27, "screened hybrid": 0.17}}, {"carriers": "two holes", "structure_in_HSE06": "Of the host's atoms, these have drawn apart: Ga–Ga from 2.46 to 4.26 Å.", "transition": "(+2/0)", "above_the_valence_band_eV": {"HSE06": -0.57, "screened hybrid": -0.21, "r²SCAN+rVV10": -0.91}}]}, "formation_energy_eV_per_formula_unit": {"HSE06": -1.42, "r²SCAN+rVV10": -1.26, "rev-vdW-DF2": -1.06}}, "formation_energy_when_neutral_eV": {"from solid In (I4/mmm), solid Ga (Cmce) and solid Se (P3_121)": {"HSE06": 2.85, "r²SCAN+rVV10": 2.69, "rev-vdW-DF2": 2.39}, "on the two limits": "They are lower bounds, since a guest's own compounds with the host's elements may form first, which can raise them by several eV.", "Ga-rich, with In from solid In (I4/mmm)": {"HSE06": 1.43, "r²SCAN+rVV10": 1.43, "rev-vdW-DF2": 1.33}, "Se-rich, with In from solid In (I4/mmm)": {"HSE06": 1.43, "r²SCAN+rVV10": 1.43, "rev-vdW-DF2": 1.33}}, "energy_to_part_it_into_its_two_neutral_defects_eV": {"HSE06": 0.4, "r²SCAN+rVV10": 0.42, "rev-vdW-DF2": 0.36}, "charge_with_the_Fermi_level_at_mid_gap": {"HSE06": "0", "screened hybrid": "0", "r²SCAN+rVV10": "0", "rev-vdW-DF2": "0"}, "charges_stable_within_the_gap": {"HSE06": [1, 0, -1], "screened hybrid": [1, 0, -1, -2]}, "charge_transition_levels": [{"transition": "(+2/+1)", "from_the_vacuum_eV": {"HSE06": -6.45, "screened hybrid": -6.58, "r²SCAN+rVV10": -6.67, "rev-vdW-DF2": -6.66, "r²SCAN+rVV10 with spin–orbit coupling": -6.67}, "above_the_valence_band_eV": {"HSE06": -0.14, "screened hybrid": 0.22, "r²SCAN+rVV10": -0.59, "rev-vdW-DF2": -0.64, "r²SCAN+rVV10 with spin–orbit coupling": -0.61}, "below_the_conduction_band_eV": {"HSE06": 2.99, "screened hybrid": 3.52, "r²SCAN+rVV10": 3.18, "rev-vdW-DF2": 2.5, "r²SCAN+rVV10 with spin–orbit coupling": 3.18}, "notes_on_the_results": {"caution": ["In HSE06 and the screened hybrid the perfect sheet's own level for trapped holes is deeper than this one or within 0.2 eV of it, so in this step the defect holds them little better, if at all."]}}, {"transition": "(+1/0)", "from_the_vacuum_eV": {"HSE06": -6.02, "screened hybrid": -6.06, "r²SCAN+rVV10": -6.07, "rev-vdW-DF2": -6.07, "r²SCAN+rVV10 with spin–orbit coupling": -6.07}, "above_the_valence_band_eV": {"HSE06": 0.29, "screened hybrid": 0.73, "r²SCAN+rVV10": 0.01, "rev-vdW-DF2": -0.05, "r²SCAN+rVV10 with spin–orbit coupling": -0.01}, "below_the_conduction_band_eV": {"HSE06": 2.55, "screened hybrid": 3.01, "r²SCAN+rVV10": 2.58, "rev-vdW-DF2": 1.91, "r²SCAN+rVV10 with spin–orbit coupling": 2.58}}, {"transition": "(0/-1)", "from_the_vacuum_eV": {"HSE06": -4.13, "screened hybrid": -4.25, "r²SCAN+rVV10": -4.17, "rev-vdW-DF2": -4.28, "r²SCAN+rVV10 with spin–orbit coupling": -4.17}, "above_the_valence_band_eV": {"HSE06": 2.18, "screened hybrid": 2.54, "r²SCAN+rVV10": 1.91, "rev-vdW-DF2": 1.74, "r²SCAN+rVV10 with spin–orbit coupling": 1.89}, "below_the_conduction_band_eV": {"HSE06": 0.67, "screened hybrid": 1.2, "r²SCAN+rVV10": 0.68, "rev-vdW-DF2": 0.12, "r²SCAN+rVV10 with spin–orbit coupling": 0.68}}, {"transition": "(-1/-2)", "from_the_vacuum_eV": {"HSE06": -3.34, "screened hybrid": -3.37, "r²SCAN+rVV10": -3.3, "rev-vdW-DF2": -3.53, "r²SCAN+rVV10 with spin–orbit coupling": -3.3}, "above_the_valence_band_eV": {"HSE06": 2.97, "screened hybrid": 3.43, "r²SCAN+rVV10": 2.78, "rev-vdW-DF2": 2.49, "r²SCAN+rVV10 with spin–orbit coupling": 2.76}, "below_the_conduction_band_eV": {"HSE06": -0.13, "screened hybrid": 0.31, "r²SCAN+rVV10": -0.19, "rev-vdW-DF2": -0.62, "r²SCAN+rVV10 with spin–orbit coupling": -0.19}}], "agreement_of_the_methods": "HSE06, r²SCAN+rVV10 and rev-vdW-DF2 agree on the sign of the formation energy from the elements, and span 0.46 eV, or 16% of the largest. HSE06, screened hybrid, r²SCAN+rVV10 and rev-vdW-DF2 agree on its charge at mid-gap. From the vacuum, the 4 functionals' (+2/+1) levels span 0.22 eV, or 8% of HSE06's gap. From the vacuum, the 4 functionals' (+1/0) levels span 0.05 eV, or 2% of HSE06's gap. From the vacuum, the 4 functionals' (0/-1) levels span 0.15 eV, or 5% of HSE06's gap. From the vacuum, the 4 functionals' (-1/-2) levels span 0.23 eV, or 8% of HSE06's gap.", "states": [{"charge": 2, "method": "HSE06", "net_spin_μB": 0, "structure": "One In lies 0.12 Å inwards and 0.36 Å sideways from a site of Ga, with 2 Se at 2.57 Å and 1 Ga at 2.62 Å. A site of Se is empty, and around it Ga–Ga is 4.58 Å, against 3.78 Å in the perfect sheet. The two sites are 2.46 Å apart.", "Bader_charges_e": ["In +0.69"], "one_electron_levels_in_the_gap_eV": {"HSE06": ["1.42: empty, 55% on Ga, 25% on Se, 19% on In", "2.37: empty, 70% on Ga, 28% on Se", "2.47: empty, 47% on Ga, 29% on Se, 23% on In", "2.63: empty, 51% on Se, 43% on Ga, 6% on In", "2.82: empty, 50% on Se, 44% on Ga, 7% on In"], "r²SCAN+rVV10 with spin–orbit coupling": ["0.90 (×2): empty", "1.91 (×2): empty", "2.04 (×2): empty", "2.28 (×2): empty", "2.39 (×2): empty", "2.44 (×2): empty"]}, "charge_correction_eV": 2.9, "nearest_atoms": ["In 0.00 -1.27 1.07", "Se 2.00 -2.03 2.50", "Se -2.00 -2.03 2.50", "Ga 0.00 -0.91 -1.53", "Ga 2.29 2.58 1.01", "Ga -2.29 2.58 1.00", "Ga 1.92 -4.23 1.26", "Ga -1.92 -4.23 1.26", "Se -1.88 4.51 2.35", "Se 1.88 4.52 2.35", "Se 3.77 1.27 2.36", "Se -3.77 1.27 2.36", "Ga 3.81 -0.94 1.21", "Ga -3.81 -0.94 1.21"]}, {"charge": 1, "method": "HSE06", "net_spin_μB": 1, "structure": "One In lies 0.35 Å sideways from a site of Ga, with 2 Se at 2.67 Å and 1 Ga at 2.67 Å. A site of Se is empty, and around it Ga–Ga is 3.96 Å, against 3.78 Å in the perfect sheet. The two sites are 2.46 Å apart.", "largest_moments_μB": ["In 0.25", "Ga 0.13", "Ga 0.12", "Ga 0.10", "Se 0.05", "Se 0.05"], "Bader_charges_e": ["In +0.53"], "one_electron_levels_in_the_gap_eV": {"HSE06": ["0.31: up, filled, 44% on Ga, 37% on Se, 19% on In", "2.16: up, empty, 62% on Ga, 31% on Se, 7% on In", "2.47: up, empty, 47% on Ga, 34% on Se, 18% on In", "1.07: down, empty, 50% on Ga, 30% on Se, 20% on In", "2.41: down, empty, 60% on Ga, 32% on Se, 7% on In", "2.71: down, empty, 48% on Ga, 37% on Se, 15% on In"], "r²SCAN+rVV10 with spin–orbit coupling": ["0.11: filled", "0.52: empty", "1.65: empty", "1.82: empty", "2.11: empty", "2.24: empty"]}, "charge_correction_eV": 0.73, "nearest_atoms": ["In 0.00 -0.92 1.16", "Se -1.92 -2.30 2.39", "Se 1.92 -2.30 2.40", "Ga 1.97 2.01 1.02", "Ga -1.99 2.03 1.01", "Ga 0.00 -1.22 -1.49", "Se 1.85 4.09 2.29", "Se -1.86 4.09 2.29", "Se 3.72 0.92 2.31", "Se -3.72 0.92 2.31", "Ga -1.88 -4.50 1.25", "Ga 1.88 -4.50 1.24", "Ga -3.80 -1.29 1.20", "Ga 3.80 -1.30 1.20"]}, {"charge": 0, "method": "HSE06", "net_spin_μB": 0, "structure": "One In lies 0.06 Å outwards and 0.55 Å sideways from a site of Ga, with 3 Ga at 2.64 and 3.10 (×2) Å and 2 Se at 2.71 Å. A site of Se is empty, and around it Ga–Ga is 3.40 Å, against 3.78 Å in the perfect sheet. The two sites are 2.46 Å apart.", "Bader_charges_e": ["In +0.52"], "one_electron_levels_in_the_gap_eV": {"HSE06": ["0.35: filled, 45% on Ga, 42% on Se, 13% on In", "2.21: empty, 57% on Ga, 34% on Se, 9% on In", "2.63: empty, 47% on Ga, 37% on Se, 16% on In"], "r²SCAN+rVV10 with spin–orbit coupling": ["0.25 (×2): filled", "1.79 (×2): empty", "2.23 (×2): empty"]}, "nearest_atoms": ["In 0.00 -0.81 1.20", "Ga 1.69 1.78 1.07", "Ga -1.70 1.79 1.07", "Se -1.88 -2.36 2.38", "Se 1.88 -2.36 2.38", "Ga 0.00 -1.30 -1.40", "Se 1.82 3.95 2.28", "Se -1.82 3.95 2.28", "Se 3.65 0.82 2.28", "Se -3.65 0.82 2.28", "Ga -1.86 -4.55 1.22", "Ga 1.86 -4.55 1.22", "Ga -3.77 -1.38 1.19", "Ga 3.77 -1.38 1.19"]}, {"charge": -1, "method": "HSE06", "net_spin_μB": 1, "structure": "One In lies 0.10 Å outwards and 0.81 Å sideways from a site of Ga, with 3 Ga at 2.65 and 2.86 (×2) Å and 2 Se at 2.83 Å. A site of Se is empty, and around it Ga–Ga is 3.61 Å, against 3.78 Å in the perfect sheet. The two sites are 2.46 Å apart.", "largest_moments_μB": ["Ga 0.18", "Ga 0.18", "In 0.11", "Ga 0.06", "Ga 0.06"], "Bader_charges_e": ["In +0.51"], "one_electron_levels_in_the_gap_eV": {"HSE06": ["0.05: up, filled, 65% on Se, 35% on Ga", "0.10: up, filled, 64% on Se, 35% on Ga", "0.42: up, filled, 45% on Se, 41% on Ga, 14% on In", "1.50: up, filled, 54% on Ga, 35% on Se, 10% on In", "0.06: down, filled, 65% on Se, 35% on Ga", "0.13: down, filled, 64% on Se, 34% on Ga", "0.55: down, filled, 43% on Ga, 41% on Se, 16% on In", "2.26: down, empty, 55% on Ga, 34% on Se, 11% on In"], "r²SCAN+rVV10 with spin–orbit coupling": ["0.05 (×2): filled", "0.11 (×2): filled", "0.39: filled", "0.47: filled", "1.38: filled", "1.91: empty"]}, "charge_correction_eV": 0.73, "nearest_atoms": ["In 0.00 -0.69 1.29", "Ga 1.81 1.53 1.15", "Ga -1.80 1.53 1.15", "Se 1.89 -2.46 2.43", "Se -1.89 -2.46 2.43", "Ga 0.00 -1.36 -1.27", "Se 1.84 3.79 2.29", "Se -1.84 3.79 2.29", "Ga 1.87 -4.62 1.28", "Ga -1.86 -4.62 1.28", "Ga 3.78 -1.50 1.24", "Ga -3.78 -1.50 1.25", "Se -3.82 0.69 2.35", "Se 3.82 0.69 2.35"]}, {"charge": -2, "method": "HSE06", "net_spin_μB": 0, "structure": "One In lies 0.11 Å outwards and 1.01 Å sideways from a site of Ga, with 3 Ga at 2.64 and 2.70 (×2) Å and 2 Se at 2.99 Å. A site of Se is empty, and around it Ga–Ga is 3.74 Å, against 3.78 Å in the perfect sheet. The two sites are 2.46 Å apart.", "Bader_charges_e": ["In +0.50"], "one_electron_levels_in_the_gap_eV": {"HSE06": ["0.13: filled, 65% on Se, 34% on Ga", "0.25: filled, 62% on Se, 35% on Ga", "0.66: filled, 43% on Se, 41% on Ga, 16% on In", "1.64: filled, 53% on Ga, 35% on Se, 12% on In"], "r²SCAN+rVV10 with spin–orbit coupling": ["0.13 (×2): filled", "0.25 (×2): filled", "0.63 (×2): filled", "1.57 (×2): filled"]}, "charge_correction_eV": 2.91, "nearest_atoms": ["In 0.00 -0.59 1.35", "Ga 1.87 1.35 1.23", "Ga -1.87 1.36 1.22", "Ga 0.00 -1.39 -1.16", "Se -1.90 -2.57 2.49", "Se 1.91 -2.58 2.49", "Se 1.86 3.68 2.31", "Se -1.85 3.68 2.31", "Ga -1.87 -4.69 1.33", "Ga 1.88 -4.70 1.33", "Ga -3.76 -1.59 1.30", "Ga 3.76 -1.59 1.30"], "next_states_found": [{"higher_by_eV": {"HSE06": 0.16}, "net_spin_μB": 0, "structure": "One Ga lies 1.09 Å sideways from a site of Ga, with 2 Ga at 2.48 and 2.51 Å, 1 Se at 2.63 Å and 1 In at 2.69 Å. From it, that site's other neighbours are 1 Se at 3.41 Å. One In lies 0.14 Å outwards and 0.53 Å sideways from a site of Ga, with 2 Se at 2.67 and 2.77 Å and 2 Ga at 2.69 Å. A site of Se is empty. The sheet bends by 0.2 Å across the cell."}]}], "run_times": ["r²SCAN+rVV10 single point in our DFT code (48 atoms): 17 s on 4 vCPUs (AMD EPYC).", "r²SCAN+rVV10 rough relaxations of the search, up to eight in turn, in our DFT code, 15 runs (47 atoms): 28 to 926 s each on 4 vCPUs (AMD EPYC 9755).", "relaxations with a learned potential, and not DFT (47 atoms): 5 s on one shared H100.", "r²SCAN+rVV10 single point in our DFT code, 7 runs (143 to 144 atoms): 64 to 248 s each on 16 vCPUs (AMD EPYC, AMD EPYC 9755, Intel Xeon 6975P-C).", "r²SCAN+rVV10 relaxation in our DFT code, 8 runs (143 atoms): 185 to 846 s each on 16 vCPUs (AMD EPYC 9755).", "HSE06 single point in our DFT code (144 atoms): 14 s on one H200.", "HSE06 relaxation in our DFT code, 15 runs (143 atoms): 16 to 28 s each on one H100.", "HSE06 search for a lower electronic state in our DFT code, 5 runs (143 atoms): 41 to 59 s each on one H100.", "r²SCAN+rVV10 search for a lower electronic state in our DFT code, 5 runs (143 atoms): 339 to 530 s each on 16 vCPUs (AMD EPYC 9755, Intel Xeon 6975P-C).", "screened hybrid single point in our DFT code (144 atoms): 48 s on one H200.", "screened hybrid single point with a search for a lower electronic state in our DFT code, 5 runs (143 atoms): 64 to 155 s each on one H100.", "rev-vdW-DF2 single point in our DFT code (144 atoms): 47 s on 16 vCPUs (AMD EPYC).", "rev-vdW-DF2 relaxation with a search for a lower electronic state in our DFT code, 5 runs (143 atoms): 171 to 487 s each on 16 vCPUs (AMD EPYC 9755).", "r²SCAN+rVV10 spin–orbit single point in our DFT code (144 atoms): 16 s on one H200.", "r²SCAN+rVV10 spin–orbit single point with a search for a lower electronic state in our DFT code, 5 runs (143 atoms): 16 to 50 s each on one H100."]}